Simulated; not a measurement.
{"material": "amorphous B₀.₅Si₀.₅O₀.₃₉N₀.₉₁ on GaN", "family": "amorphous insulators on GaN and silicon carbide", "design": {"channel": "GaN", "host": "Si", "guest": "B", "share": 0.5, "nitrogen": 0.7}, "what": "one cell of amorphous B₀.₅Si₀.₅O₀.₃₉N₀.₉₁", "formula": "B30N54O24Si30", "method": "Quenched from the melt with the learned potential PET-MAD, which also gave the vibrations, and relaxed with its cell in r²SCAN (our DFT code). The gap with vibrations is from one snapshot, so its difference from the gap at rest is noisy. A gap is at Γ. It passes over one filled level for every 20 anions, and up to as many empty ones that are spread over fewer than ten atoms. The optical permittivity is from r²SCAN in VASP.", "check_against_measurements": {"summary": "Barriers for holes were compared with 18 photoemission values from three groups, mostly of simple oxides on GaN. A change of insulator within one group's values was 0.63 eV off, against 1.03 eV for predicting no change, but among the metal oxides alone it was hardly better than predicting no change. Barriers for electrons failed the same check (1.6 eV off, no better than no change), and oxynitrides, the interface's own dipole and the other properties are unchecked.", "properties": {"barrier for holes": {"bar": "missed, with an error in a change of 0.63 eV, where 0.5 was allowed and predicting no change gives 1.03", "least_change_taken_as_resolved": "0.65 eV"}}, "failed": {"barrier for electrons": "an error in a change of 1.63 eV, against a bar of 0.50 and 1.60 for predicting no change"}}, "known_limit": "Against 12 measured cases on GaN and SiC, ten of this method's conduction edges were within about 0.8 eV, as often high as low. MgO's was about 3 eV too low, and that of an oxide of Al and Ti 1.5 eV too high. So a change in the barrier for electrons between insulators was no better than predicting none.", "caveats": ["By our own rule, a cell is partly crystallised if its cations' strongest Bragg peak is over half a perfect crystal's. Glassy ones have 0.15 to 0.4 of it, and some lie between.", "The hybrid's gaps of these glasses can miss those of real films by about 2 eV either way. Silica's is 9.9 eV against a measured 8.9 (Afanas'ev and Stesmans, 2000), and MgO's barriers on GaN are 2.3 eV for holes and 0.1 for electrons, against a measured 1.2 and 2.8 (Supardan and colleagues, 2019)."], "quench_ps": 13.8, "partly_crystallised": false, "density_g_cm3": 2.103, "optical_permittivity_zz": 2.877, "gap_ev": {"r2scan": 4.516, "hse06": 5.398, "dielectric_dependent_pbe0": 7.063, "dielectric_dependent_pbe0_with_vibrations": 6.63}, "cations": {"B": {"anions_around": 2.633, "median_bond_angstrom": 1.433}, "Si": {"anions_around": 4.0, "median_bond_angstrom": 1.709}}, "largest_force_left_ev_angstrom": 0.052, "structure_from_learned_potential": {"lattice_angstrom": [[12.183, 0.0, 0.0], [0.0, 12.183, 0.0], [0.0, 0.0, 12.183]], "sites_fractional": [["B", 0.6247, 0.6175, 0.3579], ["O", 0.2504, 0.9486, 0.9334], ["N", 0.6087, 0.3811, 0.2784], ["B", 0.0854, 0.2506, 0.7016], ["N", 0.9896, 0.5453, 0.6272], ["N", 0.088, 0.7042, 0.1744], ["N", 0.0589, 0.7701, 0.687], ["O", 0.483, 0.0739, 0.6618], ["B", 0.1058, 0.0594, 0.7242], ["B", 0.3952, 0.6898, 0.425], ["N", 0.5833, 0.5908, 0.2494], ["N", 0.9748, 0.3759, 0.4612], ["N", 0.3395, 0.187, 0.5894], ["O", 0.9006, 0.5216, 0.1539], ["B", 0.5845, 0.8931, 0.256], ["N", 0.1538, 0.9534, 0.7592], ["O", 0.9337, 0.3644, 0.0116], ["B", 0.5223, 0.4638, 0.6771], ["Si", 0.6687, 0.0349, 0.3005], ["N", 0.2224, 0.9548, 0.3888], ["N", 0.6206, 0.473, 0.626], ["N", 0.1833, 0.454, 0.5436], ["B", 0.7295, 0.7555, 0.8453], ["B", 0.1508, 0.8005, 0.1339], ["Si", 0.8402, 0.4186, 0.4562], ["B", 0.285, 0.9701, 0.4709], ["B", 0.3847, 0.2268, 0.9384], ["B", 0.9236, 0.5212, 0.7209], ["O", 0.5911, 0.5479, 0.4436], ["O", 0.121, 0.6688, 0.5049], ["B", 0.3912, 0.0805, 0.6018], ["O", 0.4675, 0.2127, 0.252], ["B", 0.6574, 0.4593, 0.9511], ["O", 0.2614, 0.3312, 0.7037], ["Si", 0.8929, 0.9427, 0.2284], ["N", 0.432, 0.8969, 0.0383], ["Si", 0.337, 0.397, 0.0944], ["N", 0.987, 0.0651, 0.7287], ["N", 0.7748, 0.3285, 0.5451], ["B", 0.1523, 0.9594, 0.8833], ["Si", 0.0745, 0.0177, 0.0832], ["N", 0.9117, 0.6176, 0.327], ["Si", 0.3724, 0.995, 0.9576], ["B", 0.5421, 0.4749, 0.2308], ["Si", 0.695, 0.9769, 0.8544], ["Si", 0.2477, 0.9584, 0.2532], ["N", 0.5794, 0.8, 0.1825], ["N", 0.6478, 0.0945, 0.7976], ["O", 0.4549, 0.007, 0.8545], ["N", 0.9359, 0.5821, 0.8269], ["N", 0.9974, 0.2088, 0.3305], ["Si", 0.0184, 0.6798, 0.592], ["B", 0.879, 0.5206, 0.2656], ["N", 0.8322, 0.9761, 0.8886], ["N", 0.9743, 0.0529, 0.1788], ["O", 0.661, 0.1642, 0.3334], ["Si", 0.5654, 0.2568, 0.3287], ["N", 0.7895, 0.147, 0.6512], ["Si", 0.3893, 0.2778, 0.4918], ["Si", 0.3614, 0.7971, 0.1145], ["O", 0.3076, 0.2575, 0.3882], ["N", 0.6823, 0.8489, 0.7861], ["O", 0.3508, 0.9857, 0.5546], ["B", 0.2622, 0.2247, 0.6696], ["Si", 0.0494, 0.4246, 0.5732], ["N", 0.0972, 0.5914, 0.9692], ["O", 0.5144, 0.2559, 0.4536], ["N", 0.9448, 0.843, 0.3028], ["Si", 0.3056, 0.4429, 0.6357], ["O", 0.7982, 0.0133, 0.2882], ["Si", 0.821, 0.658, 0.4361], ["B", 0.9734, 0.252, 0.4344], ["Si", 0.1762, 0.6261, 0.0732], ["N", 0.8896, 0.9496, 0.5583], ["Si", 0.4559, 0.3713, 0.8582], ["Si", 0.2573, 0.1609, 0.0998], ["N", 0.6331, 0.8266, 0.5773], ["N", 0.1621, 0.1637, 0.7077], ["O", 0.7897, 0.7659, 0.9402], ["B", 0.1047, 0.8584, 0.7192], ["N", 0.3631, 0.3439, 0.9643], ["N", 0.8185, 0.4629, 0.7371], ["N", 0.9019, 0.7353, 0.5253], ["N", 0.9328, 0.1771, 0.916], ["O", 0.308, 0.6269, 0.4206], ["N", 0.8129, 0.4327, 0.3148], ["N", 0.782, 0.5393, 0.5056], ["N", 0.3492, 0.1312, 0.9974], ["Si", 0.5658, 0.9093, 0.0838], ["N", 0.0524, 0.9834, 0.9427], ["B", 0.8272, 0.2257, 0.5693], ["B", 0.8932, 0.8479, 0.5361], ["N", 0.6597, 0.9336, 0.9853], ["B", 0.9876, 0.1365, 0.2552], ["Si", 0.2242, 0.5863, 0.5213], ["O", 0.3056, 0.5817, 0.631], ["N", 0.0303, 0.3371, 0.6807], ["B", 0.7244, 0.3917, 0.2473], ["N", 0.2841, 0.0905, 0.2198], ["O", 0.7172, 0.651, 0.8057], ["N", 0.1471, 0.9196, 0.1558], ["N", 0.4809, 0.7491, 0.4257], ["B", 0.709, 0.1734, 0.7293], ["Si", 0.3359, 0.2126, 0.2677], ["N", 0.4529, 0.2276, 0.8393], ["B", 0.6558, 0.8369, 0.6772], ["N", 0.4317, 0.6745, 0.1384], ["N", 0.4328, 0.4452, 0.7372], ["N", 0.5898, 0.9955, 0.1909], ["N", 0.9252, 0.1821, 0.521], ["B", 0.5371, 0.6876, 0.1905], ["O", 0.389, 0.4011, 0.5367], ["N", 0.2374, 0.7546, 0.0657], ["O", 0.8543, 0.8889, 0.1095], ["B", 0.6629, 0.5249, 0.5239], ["Si", 0.7999, 0.553, 0.8437], ["O", 0.1337, 0.1362, 0.0636], ["N", 0.2814, 0.2867, 0.1593], ["B", 0.9347, 0.2692, 0.9626], ["N", 0.5675, 0.4261, 0.9136], ["O", 0.6762, 0.2833, 0.7372], ["Si", 0.6064, 0.8058, 0.4463], ["N", 0.7617, 0.5009, 0.9694], ["O", 0.3391, 0.8611, 0.2315], ["Si", 0.5082, 0.11, 0.7889], ["Si", 0.7279, 0.3846, 0.665], ["Si", 0.8397, 0.4393, 0.07], ["B", 0.0217, 0.5907, 0.8978], ["Si", 0.9464, 0.0505, 0.8664], ["Si", 0.984, 0.723, 0.2646], ["B", 0.3841, 0.5667, 0.138], ["N", 0.6114, 0.9213, 0.3673], ["N", 0.4446, 0.4661, 0.1656], ["N", 0.2766, 0.5301, 0.0995], ["O", 0.7483, 0.3711, 0.1376], ["Si", 0.9045, 0.0719, 0.6121], ["N", 0.6984, 0.7085, 0.3892], ["Si", 0.7946, 0.8901, 0.9948]]}, "structure_after_r2scan": {"lattice_angstrom": [[12.426, -0.095, 0.047], [-0.095, 11.941, 0.153], [0.047, 0.153, 12.28]], "sites_fractional": [["B", 0.6269, 0.618, 0.3559], ["O", 0.2472, 0.9504, 0.9379], ["N", 0.6049, 0.3826, 0.2776], ["B", 0.0834, 0.247, 0.7021], ["N", 0.9904, 0.5434, 0.6241], ["N", 0.0868, 0.7018, 0.1712], ["N", 0.0476, 0.7688, 0.69], ["O", 0.4761, 0.0748, 0.6611], ["B", 0.1041, 0.0551, 0.727], ["B", 0.3985, 0.6949, 0.4282], ["N", 0.5813, 0.5938, 0.2501], ["N", 0.9733, 0.3776, 0.4589], ["N", 0.334, 0.1878, 0.5899], ["O", 0.8912, 0.5224, 0.1516], ["B", 0.5884, 0.8968, 0.2557], ["N", 0.1502, 0.9479, 0.7669], ["O", 0.9333, 0.355, 0.0281], ["B", 0.5268, 0.4664, 0.6726], ["Si", 0.6717, 0.0404, 0.2977], ["N", 0.2164, 0.9519, 0.393], ["N", 0.6256, 0.4751, 0.6247], ["N", 0.1827, 0.4571, 0.5401], ["B", 0.739, 0.7524, 0.8462], ["B", 0.1515, 0.8014, 0.1348], ["Si", 0.8406, 0.4184, 0.4551], ["B", 0.2816, 0.9695, 0.4709], ["B", 0.3874, 0.2296, 0.9373], ["B", 0.9298, 0.5101, 0.719], ["O", 0.5966, 0.5449, 0.4414], ["O", 0.1229, 0.6779, 0.5087], ["B", 0.3865, 0.0808, 0.6013], ["O", 0.4653, 0.2091, 0.2555], ["B", 0.6613, 0.4535, 0.9469], ["O", 0.2618, 0.3338, 0.7031], ["Si", 0.8894, 0.9475, 0.2262], ["N", 0.4296, 0.9039, 0.0451], ["Si", 0.3427, 0.4003, 0.0899], ["N", 0.9876, 0.0592, 0.7309], ["N", 0.7751, 0.3263, 0.5448], ["B", 0.1503, 0.9571, 0.8894], ["Si", 0.075, 0.0202, 0.085], ["N", 0.9087, 0.6156, 0.3225], ["Si", 0.3683, 0.9966, 0.959], ["B", 0.541, 0.4776, 0.2297], ["Si", 0.6936, 0.9738, 0.8522], ["Si", 0.2425, 0.9572, 0.2581], ["N", 0.5773, 0.8048, 0.1837], ["N", 0.6413, 0.0893, 0.7928], ["O", 0.4467, 0.0058, 0.8538], ["N", 0.9463, 0.564, 0.8276], ["N", 0.9968, 0.2076, 0.3327], ["Si", 0.017, 0.6811, 0.5902], ["B", 0.8729, 0.5188, 0.2634], ["N", 0.8275, 0.9813, 0.8928], ["N", 0.9743, 0.0575, 0.1761], ["O", 0.6591, 0.1689, 0.3353], ["Si", 0.5604, 0.2565, 0.3306], ["N", 0.7928, 0.1454, 0.6589], ["Si", 0.3854, 0.2791, 0.4899], ["Si", 0.3593, 0.8014, 0.1213], ["O", 0.3076, 0.2599, 0.3857], ["N", 0.6906, 0.8447, 0.7843], ["O", 0.3494, 0.9851, 0.5509], ["B", 0.2587, 0.2256, 0.6693], ["Si", 0.0501, 0.4244, 0.5686], ["N", 0.1023, 0.5914, 0.9689], ["O", 0.5083, 0.2542, 0.454], ["N", 0.9425, 0.8427, 0.2947], ["Si", 0.3055, 0.4448, 0.6308], ["O", 0.7994, 0.0207, 0.2867], ["Si", 0.8225, 0.6607, 0.4303], ["B", 0.9716, 0.2509, 0.4349], ["Si", 0.178, 0.6263, 0.0734], ["N", 0.8843, 0.9487, 0.5617], ["Si", 0.4605, 0.3751, 0.8525], ["Si", 0.2592, 0.1617, 0.1003], ["N", 0.6421, 0.8243, 0.5766], ["N", 0.1607, 0.1615, 0.7091], ["O", 0.7893, 0.7649, 0.9449], ["B", 0.0981, 0.8538, 0.7264], ["N", 0.3705, 0.3495, 0.9609], ["N", 0.8228, 0.4555, 0.7346], ["N", 0.9057, 0.735, 0.5179], ["N", 0.9412, 0.1799, 0.9118], ["O", 0.307, 0.6389, 0.4233], ["N", 0.8081, 0.4293, 0.3154], ["N", 0.7841, 0.5398, 0.5026], ["N", 0.3492, 0.1334, 0.9983], ["Si", 0.5633, 0.9154, 0.0849], ["N", 0.0511, 0.9812, 0.9473], ["B", 0.8285, 0.2246, 0.5729], ["B", 0.8937, 0.8474, 0.5355], ["N", 0.6541, 0.9295, 0.9822], ["B", 0.9887, 0.1384, 0.255], ["Si", 0.2225, 0.5933, 0.5218], ["O", 0.3022, 0.5852, 0.6304], ["N", 0.0318, 0.3358, 0.678], ["B", 0.7198, 0.3887, 0.2501], ["N", 0.2815, 0.0908, 0.2218], ["O", 0.7363, 0.6476, 0.8045], ["N", 0.1459, 0.9208, 0.1591], ["N", 0.4883, 0.7476, 0.429], ["B", 0.7059, 0.17, 0.728], ["Si", 0.3358, 0.2137, 0.2672], ["N", 0.4544, 0.229, 0.8384], ["B", 0.6639, 0.8326, 0.6762], ["N", 0.4293, 0.6793, 0.1456], ["N", 0.4367, 0.4482, 0.7303], ["N", 0.597, 0.0022, 0.188], ["N", 0.9239, 0.1813, 0.5239], ["B", 0.534, 0.6915, 0.194], ["O", 0.3859, 0.405, 0.5316], ["N", 0.2387, 0.7576, 0.0705], ["O", 0.8421, 0.8947, 0.1125], ["B", 0.6676, 0.526, 0.5217], ["Si", 0.8106, 0.5429, 0.8422], ["O", 0.1379, 0.1397, 0.0628], ["N", 0.2862, 0.2884, 0.1569], ["B", 0.9382, 0.2655, 0.9693], ["N", 0.5725, 0.4313, 0.9031], ["O", 0.6713, 0.2802, 0.7321], ["Si", 0.6119, 0.8067, 0.4468], ["N", 0.7666, 0.4875, 0.9658], ["O", 0.3328, 0.8607, 0.2374], ["Si", 0.5044, 0.1089, 0.7864], ["Si", 0.7289, 0.3835, 0.6624], ["Si", 0.8362, 0.4316, 0.0737], ["B", 0.03, 0.5831, 0.8966], ["Si", 0.9468, 0.0485, 0.8689], ["Si", 0.9819, 0.7219, 0.2575], ["B", 0.3839, 0.5697, 0.1398], ["N", 0.6139, 0.9251, 0.366], ["N", 0.4459, 0.4684, 0.1634], ["N", 0.2795, 0.5318, 0.0988], ["O", 0.7445, 0.3635, 0.1426], ["Si", 0.9039, 0.0701, 0.6174], ["N", 0.7008, 0.711, 0.3859], ["Si", 0.7874, 0.8911, 0.9978]]}, "run_times": ["r²SCAN and HSE06 on the channel's crystal in our DFT code (4 atoms): 11 s on 16 vCPUs (Intel Xeon).", "melt, quench and vibrations of the glass with PET-MAD, 6 runs (138 atoms): 3,521 to 3,657 s each on 4 vCPUs (AMD EPYC).", "r²SCAN relaxation of the glass in our DFT code, with no result, 2 runs: 239 to 408 s each on 16 vCPUs (AMD EPYC, Intel Xeon).", "r²SCAN relaxation of the glass in our DFT code, 4 runs (138 atoms): 131 to 384 s each on 16 vCPUs (AMD EPYC, Intel Xeon).", "levels of the glass in our DFT code, once with HSE06 and twice with dielectric-dependent PBE0, 4 runs (138 atoms): 196 to 480 s each on 16 vCPUs (AMD EPYC, Intel Xeon).", "melt and quench of the insulator on the channel with PET-MAD, 10 runs (317 atoms): 929 to 4,450 s each on 16 vCPUs (AMD EPYC, Intel Xeon).", "r²SCAN relaxation of the stack in our DFT code, 10 runs (407 atoms): 324 to 1,122 s each on 16 vCPUs (AMD EPYC, Intel Xeon)."]}